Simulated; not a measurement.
{"formula": "ZrCuSi", "space_group": "Pnma", "property": "phonon spectrum", "method": {"name": "harmonic phonons by finite displacements in r²SCAN", "program": "The DFT code for the forces and phonopy 4.13 for the interpolation, with our own scripts for the force constants and sums", "known_error": "In our tests on crystals that r²SCAN makes metals without moments, the entropy at 298 K was typically 2% from the measured one and at worst 13% too low (13 crystals), the highest optical frequency at Γ, without any longitudinal shift, typically 4% and at worst 14% (14), and the zone's boundary wasn't tested."}, "notes": ["The force constants are from frozen waves at 10 distinct wavevectors, on a superlattice that is at least 13 Å across.", "The electrons are smeared by 0.15 eV, which weakens any anomaly that comes from the Fermi surface.", "The sums over the modes are given whether or not the crystal survives to each temperature, and leave out anharmonicity, thermal expansion and the electrons' part.", "The k-points can move a metal's low modes far: in our tests a denser mesh raised one by half in one metal, and made a large imaginary one real in another.", "An instability that the Fermi surface causes between the calculated wavevectors could be missed, as could a weak one to a uniform strain.", "The Debye temperature is that of a Debye spectrum with the same mean frequency, and can lie far from the usual one, which rests on the sound waves.", "The dispersion's lines are in the reciprocal axes of the conventional cell, and run from Γ up to the wave that doubles the primitive cell. A point with * is interpolated, which is least sure for the lowest branches, and can make a real mode imaginary.", "Wavevectors q are in the reciprocal axes of the conventional cell."], "values": {"has_imaginary_modes": false, "highest_frequency_cm-1": 382, "optical_frequencies_at_gamma_cm-1": [95, 128, 135, 148, 148, 149, 152, 154, 156, 168, 168, 169, 182, 183, 185, 186, 192, 203, 210, 219, 219, 291, 300, 310, 312, 324, 324, 327, 330, 367, 369, 369, 378], "frequencies_at_zone_boundary_cm-1": {"q = (0, 0, 1/2)": [80, 80, 92, 92, 126, 126, 135, 135, 147, 147, 158, 158, 164, 164, 174, 174, 182, 182, 193, 193, 200, 200, 219, 219, 295, 295, 311, 311, 326, 326, 331, 331, 368, 368, 374, 374], "q = (1/2, 0, 0)": [87, 87, 95, 95, 126, 126, 127, 127, 150, 150, 157, 157, 168, 168, 169, 169, 179, 179, 194, 194, 198, 198, 219, 219, 291, 291, 315, 315, 324, 324, 330, 330, 366, 366, 377, 377], "q = (1/2, 0, 1/2)": [102, 102, 105, 105, 120, 120, 123, 123, 137, 137, 154, 154, 181, 181, 183, 183, 187, 187, 193, 193, 195, 195, 205, 205, 289, 289, 316, 316, 328, 328, 328, 328, 367, 367, 375, 375], "q = (1/2, 1/2, 0)": [107, 107, 107, 107, 141, 141, 141, 141, 156, 156, 156, 156, 171, 171, 171, 171, 186, 186, 186, 186, 208, 208, 208, 208, 298, 298, 298, 298, 331, 331, 331, 331, 381, 381, 381, 381], "q = (0, 1/2, 0)": [110, 110, 121, 121, 134, 134, 142, 142, 149, 149, 156, 156, 165, 165, 177, 177, 185, 185, 187, 187, 203, 203, 206, 206, 288, 288, 312, 312, 325, 325, 329, 329, 378, 378, 380, 380], "q = (1/2, 1/2, 1/2)": [110, 110, 110, 110, 139, 139, 139, 139, 152, 152, 152, 152, 180, 180, 180, 180, 188, 188, 188, 188, 200, 200, 200, 200, 299, 299, 299, 299, 334, 334, 334, 334, 379, 379, 379, 379], "q = (0, 1/2, 1/2)": [115, 115, 116, 116, 127, 127, 147, 147, 152, 152, 155, 155, 172, 172, 173, 173, 180, 180, 188, 188, 202, 202, 210, 210, 287, 287, 312, 312, 329, 329, 332, 332, 378, 378, 378, 378]}, "dispersion_cm-1": {"(ζ, 0, 0)": {"ζ = 0": [0, 0, 0, 95, 128, 135, 148, 148, 149, 152, 154, 156, 168, 168, 169, 182, 183, 185, 186, 192, 203, 210, 219, 219, 291, 300, 310, 312, 324, 324, 327, 330, 367, 369, 369, 378], "ζ = 1/4*": [49, 49, 77, 97, 129, 131, 132, 142, 149, 149, 151, 159, 166, 168, 179, 179, 180, 181, 184, 191, 201, 209, 214, 221, 290, 295, 312, 315, 323, 326, 328, 331, 366, 367, 374, 378], "ζ = 1/2": [87, 87, 95, 95, 126, 126, 127, 127, 150, 150, 157, 157, 168, 168, 169, 169, 179, 179, 194, 194, 198, 198, 219, 219, 291, 291, 315, 315, 324, 324, 330, 330, 366, 366, 377, 377]}, "(0, ζ, 0)": {"ζ = 0": [0, 0, 0, 95, 128, 135, 148, 148, 149, 152, 154, 156, 168, 168, 169, 182, 183, 185, 186, 192, 203, 210, 219, 219, 291, 300, 310, 312, 324, 324, 327, 330, 367, 369, 369, 378], "ζ = 1/4*": [76, 84, 98, 121, 128, 129, 138, 144, 145, 148, 155, 160, 167, 172, 173, 178, 180, 184, 188, 193, 198, 210, 210, 213, 285, 303, 306, 311, 323, 324, 329, 329, 370, 375, 377, 382], "ζ = 1/2": [110, 110, 121, 121, 134, 134, 142, 142, 149, 149, 156, 156, 165, 165, 177, 177, 185, 185, 187, 187, 203, 203, 206, 206, 288, 288, 312, 312, 325, 325, 329, 329, 378, 378, 380, 380]}, "(0, 0, ζ)": {"ζ = 0": [0, 0, 0, 95, 128, 135, 148, 148, 149, 152, 154, 156, 168, 168, 169, 182, 183, 185, 186, 192, 203, 210, 219, 219, 291, 300, 310, 312, 324, 324, 327, 330, 367, 369, 369, 378], "ζ = 1/4*": [44, 49, 69, 101, 126, 127, 128, 148, 148, 155, 156, 164, 168, 169, 170, 176, 177, 185, 188, 199, 200, 200, 218, 220, 292, 299, 310, 312, 324, 327, 329, 330, 367, 369, 371, 377], "ζ = 1/2": [80, 80, 92, 92, 126, 126, 135, 135, 147, 147, 158, 158, 164, 164, 174, 174, 182, 182, 193, 193, 200, 200, 219, 219, 295, 295, 311, 311, 326, 326, 331, 331, 368, 368, 374, 374]}}, "density_of_states": {"bin_width_cm-1": 20, "percent_of_modes": [0, 0, 0, 1, 2, 7, 8, 13, 12, 14, 8, 0, 0, 0, 5, 6, 11, 0, 10, 1]}, "mean_frequency_cm-1": 217, "mean_frequency_by_element_cm-1": {"Zr": 174, "Cu": 168, "Si": 310}, "debye_temperature_of_the_mean_frequency_K": 417, "widest_gap_cm-1": 63, "branch_groups": [{"branches": 24, "range_cm-1": [0, 221], "kinetic_energy_percent": {"Zr": 47, "Cu": 46}}, {"branches": 4, "range_cm-1": [284, 316], "kinetic_energy_percent": {"Si": 85}}, {"branches": 4, "range_cm-1": [323, 334], "kinetic_energy_percent": {"Si": 87}}, {"branches": 4, "range_cm-1": [366, 382], "kinetic_energy_percent": {"Si": 88}}], "zero_point_energy_meV_per_atom": 40.4, "vibrational_free_energy_meV_per_atom": {"50 K": 40, "100 K": 38, "200 K": 24, "298 K": 1, "600 K": -113, "1000 K": -322}, "vibrational_entropy_J_per_K_mol_atoms": {"50 K": 1.5, "100 K": 7.2, "200 K": 18.7, "298 K": 27.2, "600 K": 43.7, "1000 K": 56.3}, "isochoric_heat_capacity_J_per_K_mol_atoms": {"50 K": 4.3, "100 K": 12.6, "200 K": 20.1, "298 K": 22.5, "600 K": 24.3, "1000 K": 24.7}, "isochoric_specific_heat_at_298_K_J_per_g_K": 0.369, "mean_on_site_force_constant_N_per_m": {"Zr": 177, "Cu": 119, "Si": 168}, "rms_displacement_along_one_axis_at_298_K_Å": {"Zr": 0.062, "Cu": 0.077, "Si": 0.068}, "rms_displacement_along_one_axis_at_0_K_Å": {"Zr": 0.034, "Cu": 0.042, "Si": 0.046}, "rms_displacement_by_axis_at_298_K_Å": {"Zr": {"a": 0.058, "b": 0.064, "c": 0.063}, "Cu": {"a": 0.088, "b": 0.071, "c": 0.071}, "Si": {"a": 0.071, "b": 0.063, "c": 0.071}}}, "structure": {"cell": {"a": 6.508, "b": 3.928, "c": 7.242}, "sites": [["Zr", "4c", 0.0079, 0.25, 0.196], ["Cu", "4c", 0.1728, 0.25, 0.5775], ["Si", "4c", 0.2807, 0.25, 0.9014]], "relaxed_in": "r²SCAN", "starting_structure": "a calculated one from the Materials Project"}, "ground_state": {"method": "r²SCAN", "program": "dft", "energy_above_hull_meV_per_atom": 0, "magnetic_order": "none"}, "notes_on_the_results": {"notes": ["The zone's boundary is listed only where a wave doubles the cell. The softest mode there has 47% of its kinetic energy on Cu, 41% on Zr and 12% on Si, and moves the atoms mostly along a. Cu moves furthest."]}, "run_times": {"this_property": ["r²SCAN single point, 69 runs: from 14 s (12 atoms, 512 k-points) to 3.2 min (48 atoms, 128 k-points) on 16 vCPUs (AMD EPYC), summing to 1.8 h.", "phonopy, phonon spectrum and thermal properties from given force constants (12 atoms): 1 s on 4 vCPUs (AMD EPYC).", "phonopy, phonon density of states from given force constants (12 atoms): 1 s on 4 vCPUs (AMD EPYC).", "phonopy, phonon dispersion from given force constants (12 atoms): 1 s on 4 vCPUs (AMD EPYC).", "Together these used 29 vCPU-hours."]}}